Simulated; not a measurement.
{"formula": "LiPbBiF8", "space_group": "I-4", "property": "electric field gradients and quadrupole couplings", "method": {"name": "r²SCAN", "program": "dft", "known_error": "In our tests on 74 crystals, 83 quadrupole couplings of various elements lay typically 10% from the measured ones, and within 25% four times in five, though small ones can be far off."}, "notes": ["The gradients are for atoms at rest. Vzz is the tensor's principal value of largest size. A coupling is the size of eQVzz/h, for the isotope's tabulated quadrupole moment Q (Stone, IAEA, INDC(NDS)-0833, 2021, and for Bi arXiv:2503.19488). A site's number counts its element's sites in the structure's order. The gradients are calculated with harder PAW data than usual, which can change the gradients at elements other than Bi by about a tenth.", "Spin–orbit coupling is left out, which can move the gradients at and beside Pb and Bi. In our tests it moved some heavy elements' by next to nothing, and Bi's in Bi₂Se₃ by over half.", "The remaining notes are on the crystal's structure and ground state.", "The gap of a halide in r²SCAN is typically 25 to 35% too narrow, by our tests."], "caution": "Some of these results are doubtful; see the notes after them.", "structure": {"cell": {"a": 5.313, "c": 10.589}, "sites": [["Li", "2a", 0, 0, 0], ["Pb", "2c", 0, 0.5, 0.25], ["Bi", "2b", 0, 0, 0.5], ["F", "8g", 0.1453, 0.2882, 0.0781], ["F", "8g", 0.1856, 0.8053, 0.6788]], "relaxed_in": "r²SCAN", "starting_structure": "a calculated one, made by putting other elements into a structure from the Materials Project or the Crystallography Open Database and relaxing it with the learned potential PET-OMat"}, "values": {"sites": {"Li": {"Vzz_1e21_V_per_m2": 0.1, "asymmetry": 0.0, "isotope": "7Li", "quadrupole_coupling_size_MHz": 0.097, "highest_NQR_line_MHz": 0.048}, "Pb": {"Vzz_1e21_V_per_m2": 9.91, "asymmetry": 0.0}, "Bi": {"Vzz_1e21_V_per_m2": -4.14, "asymmetry": 0.0, "Vzz_axis": "along c", "isotope": "209Bi", "quadrupole_coupling_size_MHz": 42.2, "highest_NQR_line_MHz": 7.03}, "F1": {"Vzz_1e21_V_per_m2": -7.3, "asymmetry": 0.99}, "F2": {"Vzz_1e21_V_per_m2": 13.5, "asymmetry": 0.32}}}, "ground_state": {"method": "r²SCAN", "program": "dft", "energy_above_hull_meV_per_atom": 23, "magnetic_order": "none"}, "notes_on_the_results": {"notes": ["By Löwdin's projections, Bi's p orbital along the axis of Vzz holds 0.41 electrons, and the two across it 0.39 each on average. These counts move charge from anions to cations, so they compare only between sites with like neighbours, and to about 0.03 electron. In our tests an imbalance of under 0.2 electron followed the gradient poorly.", "Where the asymmetry is near 1, Vzz's sign and axis say little."]}, "run_times": {"this_property": ["r²SCAN single point with electric field gradients (11 atoms, 245 k-points, 800 eV cutoff): 20 s on 4 vCPUs (AMD EPYC).", "r²SCAN single point (11 atoms, 245 k-points): 22 s on 4 vCPUs (Intel Xeon).", "Together these used 2.8 vCPU-minutes."]}}